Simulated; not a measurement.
{"series": "OH, at the vacancy that N253 leaves in a stack of Si₃N₄ on the polar faces of Al₀.₂₅Ga₀.₇₅N, and in stacks of the same bonding, by the channel's share of Al", "what_changes": "the channel's share of Al", "about": "These values are gathered from the members' own records, and the series may have further members that aren't given here. A pair of members is compared in the methods that have both. The methods disagree on it if two put it in opposite orders, each by more than any stated margin, and it's otherwise too close to tell if one is within that margin. Signs are counted likewise. A percentage is null where the mean size is within the margin. Agreement between methods doesn't show that they're right.", "quantities": [{"quantity": "the binding energy against the free atoms or radicals, in eV, with the Fermi level at mid-gap in the material that each member names"}, {"quantity": "the energy that passivation takes up, in eV, with atoms exchanged with their elements and the Fermi level at mid-gap in the material that each member names"}, {"quantity": "the level +2/+1 with the passivant, in eV over the valence edge of the material that each member names", "methods_and_checks": [{"for": ["0%: a vacancy of N, with GaN"], "about": "Plane-wave PAW DFT, with waves that fade out about a cutoff of 510 eV and end at 561, the one k-point (¼, ¼, ¼) and 0.01 eV of Gaussian smearing. The meta-GGA r²SCAN and the screened hybrid HSE06 each relaxed all the atoms, at a fixed lattice. The learned potential PET-MAD proposed the forms. Each defect is in its lowest held charge, and a group such as OH is whole unless a note says otherwise. A layer's band edges are calculated apart, in the same functional on a k-mesh, and lined up by the potential at its inner atoms. They are the bulk material's, and lack a thin layer's confinement, though a monolayer's are those of the lone sheet. A crystal's have r²SCAN's shift from spin–orbit coupling, which nothing else has, and a glass's lie in the tails of its bands. Against 10 measured activation energies of H₂'s reaction with dangling bonds and of the H's loss, with zero-point terms, HSE06 was 0.35 eV off on average (16% of their size). That missed our marks, but beat predicting no change between like cases. The others' mean misses were: HISS 0.36 eV (17%), r²SCAN 0.39 eV (18%). At the Si and Ge of a channel, its barriers counted from H₂ in the gas were on average 0.33 eV too low (21%), and its energies to free an H atom 0.48 eV too high (18%). Some of the measured barriers count from H₂ dissolved in the oxide, which could move that first error by 0.1 eV (6%) either way. Those are all in Si, SiGe, SiC or SiO₂, and no other material's, passivant's or step's energy was checked. r²SCAN's anharmonic X–H stretches were on average 2.6% from 12 measured ones, some of them on free surfaces. That failed our check, as it did no better between like cases than predicting no change. Against 10 measured levels of dangling bonds at Si and SiC under SiO₂, HSE06 was 0.58 eV off on average (28% of the gap). That failed our check, as it did no better between like cases than predicting no change. On Si its +1/0 levels were on average 0.31 eV too low (28%), and its 0/−1 levels 0.13 eV too high (12%). On SiC those of a C adatom over a second-layer C, which may not be the measured centre, were 2.01 eV too high (62%). On the hollow site, which was tried afterwards, its +1/0 level was 0.43 eV too low (13%), and its 0/−1 level 0.92 eV too high (28%). Against 46 measured levels of main-group defects in bulk crystals, placed in the middle of such stacks' channels, HSE06 gave a value for 43, and was 0.13 eV off on average (7% of the gap). That missed our marks, but beat predicting no change between like cases. Against 24 measured levels of transition metals placed likewise, HSE06 was 0.18 eV off on average (13% of the gap). That passed our check. Against 9 measured levels in insulators, which are less surely assigned, HSE06 gave a value for 7, and was 0.54 eV off on average (8% of the insulator's calculated gap), mostly too low. That missed our marks, but beat predicting no change between like cases. Against 36 measured valence offsets at insulators, HSE06 was 0.73 eV off on average (36% of their size), mostly too low. That missed our marks, but beat predicting no change between like cases. HSE06's isotropic hyperfine couplings were a median of 22% from 9 measured ones. That missed our marks, but beat predicting no change between like cases. For Si₃N₄ on the polar faces of GaN, the HSE06 barrier for holes from amorphous Si₃N₄ into GaN, at its (0001) face, is 0.10 eV (23%) over the median of 4 laboratories' measurements, which span 1.6 eV. For Si₃N₄ on the polar faces of GaN, the HSE06 barrier for holes from GaN into amorphous Si₃N₄, at its (000-1) face, is 0.51 eV (11% of the latter layer's calculated gap) under the median of 2 laboratories' measurements. At the nitride's K centre (a dangling bond on Si with three N behind it), HSE06 had the neutral's spin on that Si, as measured, at 6 of 6 sites, and the measured negative U at 2 of 6 sites (with no value at 1). The mean of its two levels was 1.22 eV too low (27% of the gap). This is no independent check. "}, {"for": ["25%: a vacancy of N, with Al₀.₂₅Ga₀.₇₅N"], "about": "Plane-wave PAW DFT, with waves that fade out about a cutoff of 510 eV and end at 561, the one k-point (¼, ¼, ¼) and 0.01 eV of Gaussian smearing. The meta-GGA r²SCAN and the screened hybrid HSE06 each relaxed all the atoms, at a fixed lattice. The learned potential PET-MAD proposed the forms. Each defect is in its lowest held charge, and a group such as OH is whole unless a note says otherwise. A layer's band edges are calculated apart, in the same functional on a k-mesh, and lined up by the potential at its inner atoms. They are the bulk material's, and lack a thin layer's confinement, though a monolayer's are those of the lone sheet. A crystal's have r²SCAN's shift from spin–orbit coupling, which nothing else has, and a glass's lie in the tails of its bands. Against 10 measured activation energies of H₂'s reaction with dangling bonds and of the H's loss, with zero-point terms, HSE06 was 0.35 eV off on average (16% of their size). That missed our marks, but beat predicting no change between like cases. The others' mean misses were: HISS 0.36 eV (17%), r²SCAN 0.39 eV (18%). At the Si and Ge of a channel, its barriers counted from H₂ in the gas were on average 0.33 eV too low (21%), and its energies to free an H atom 0.48 eV too high (18%). Some of the measured barriers count from H₂ dissolved in the oxide, which could move that first error by 0.1 eV (6%) either way. Those are all in Si, SiGe, SiC or SiO₂, and no other material's, passivant's or step's energy was checked. r²SCAN's anharmonic X–H stretches were on average 2.6% from 12 measured ones, some of them on free surfaces. That failed our check, as it did no better between like cases than predicting no change. Against 10 measured levels of dangling bonds at Si and SiC under SiO₂, HSE06 was 0.58 eV off on average (28% of the gap). That failed our check, as it did no better between like cases than predicting no change. On Si its +1/0 levels were on average 0.31 eV too low (28%), and its 0/−1 levels 0.13 eV too high (12%). On SiC those of a C adatom over a second-layer C, which may not be the measured centre, were 2.01 eV too high (62%). On the hollow site, which was tried afterwards, its +1/0 level was 0.43 eV too low (13%), and its 0/−1 level 0.92 eV too high (28%). Against 46 measured levels of main-group defects in bulk crystals, placed in the middle of such stacks' channels, HSE06 gave a value for 43, and was 0.13 eV off on average (7% of the gap). That missed our marks, but beat predicting no change between like cases. Against 24 measured levels of transition metals placed likewise, HSE06 was 0.18 eV off on average (13% of the gap). That passed our check. Against 9 measured levels in insulators, which are less surely assigned, HSE06 gave a value for 7, and was 0.54 eV off on average (8% of the insulator's calculated gap), mostly too low. That missed our marks, but beat predicting no change between like cases. Against 36 measured valence offsets at insulators, HSE06 was 0.73 eV off on average (36% of their size), mostly too low. That missed our marks, but beat predicting no change between like cases. HSE06's isotropic hyperfine couplings were a median of 22% from 9 measured ones. That missed our marks, but beat predicting no change between like cases. For Si₃N₄ on the polar faces of Al₀.₂₅Ga₀.₇₅N, the HSE06 barrier for holes from Al₀.₂₅Ga₀.₇₅N into amorphous Si₃N₄, at its (0001) face, is 0.83 eV (19% of the latter layer's calculated gap) under one laboratory's measurement. For Si₃N₄ on the polar faces of Al₀.₂₅Ga₀.₇₅N, the HSE06 barrier for electrons from Al₀.₂₅Ga₀.₇₅N into amorphous Si₃N₄, at its (0001) face, is 0.70 eV (94%) over one laboratory's measurement. At the nitride's K centre (a dangling bond on Si with three N behind it), HSE06 had the neutral's spin on that Si, as measured, at 6 of 6 sites, and the measured negative U at 2 of 6 sites (with no value at 1). The mean of its two levels was 1.22 eV too low (27% of the gap). This is no independent check. "}], "members": [{"member": "0%: a vacancy of N, with GaN", "note": "In HSE06 these two charges are never the lowest together. In HSE06's charge +2 the group has come apart, as H294 has left it. In HSE06's charge +1 the group has come apart, as H294 has left it. In HSE06's charge 0 the group has come apart, as H294 has left it. With the passivant: In charge 0 the atoms ended in different forms in HSE06 and r²SCAN, so part of their difference is one of structure.", "HSE06": 2.72, "HISS": 3.17, "TASK": 2.31, "r²SCAN": 2.09}, {"member": "25%: a vacancy of N, with Al₀.₂₅Ga₀.₇₅N", "note": "In HSE06 these two charges are never the lowest together. In HSE06's charge +2 the group has come apart, as H294 has left it. In HSE06's charge +1 the group has come apart, as H294 has left it. In HSE06's charge 0 the group has come apart, as H294 has left it. With the passivant: In HSE06's charge 0 one of the stack's own H atoms has left its bond (N155–H156), which makes another defect. Its energy and levels include that reaction.", "HSE06": 3.05, "HISS": 3.51, "TASK": 2.63, "r²SCAN": 2.41}], "agreement": {"margin": 0.05, "HISS against HSE06": {"on_each_member's_sign": {"agree": 2, "disagree": 0}, "on_each_pair's_order": {"agree": 1, "disagree": 0}, "mean_difference": 0.455, "mean_absolute_difference_as_percent_of_the_mean_size": 15.8, "mean_absolute_difference_in_changes_between_members_as_percent_of_their_mean_size": 3.0}, "TASK against HSE06": {"on_each_member's_sign": {"agree": 2, "disagree": 0}, "on_each_pair's_order": {"agree": 1, "disagree": 0}, "mean_difference": -0.415, "mean_absolute_difference_as_percent_of_the_mean_size": 14.4, "mean_absolute_difference_in_changes_between_members_as_percent_of_their_mean_size": 3.0}, "r²SCAN against HSE06": {"on_each_member's_sign": {"agree": 2, "disagree": 0}, "on_each_pair's_order": {"agree": 1, "disagree": 0}, "mean_difference": -0.635, "mean_absolute_difference_as_percent_of_the_mean_size": 22.0, "mean_absolute_difference_in_changes_between_members_as_percent_of_their_mean_size": 3.0}}}, {"quantity": "the level +2/0 with the passivant, in eV over the valence edge of the material that each member names", "methods_and_checks": [{"for": ["0%: a vacancy of N, with GaN"], "about": "Plane-wave PAW DFT, with waves that fade out about a cutoff of 510 eV and end at 561, the one k-point (¼, ¼, ¼) and 0.01 eV of Gaussian smearing. The meta-GGA r²SCAN and the screened hybrid HSE06 each relaxed all the atoms, at a fixed lattice. The learned potential PET-MAD proposed the forms. Each defect is in its lowest held charge, and a group such as OH is whole unless a note says otherwise. A layer's band edges are calculated apart, in the same functional on a k-mesh, and lined up by the potential at its inner atoms. They are the bulk material's, and lack a thin layer's confinement, though a monolayer's are those of the lone sheet. A crystal's have r²SCAN's shift from spin–orbit coupling, which nothing else has, and a glass's lie in the tails of its bands. Against 10 measured activation energies of H₂'s reaction with dangling bonds and of the H's loss, with zero-point terms, HSE06 was 0.35 eV off on average (16% of their size). That missed our marks, but beat predicting no change between like cases. The others' mean misses were: HISS 0.36 eV (17%), r²SCAN 0.39 eV (18%). At the Si and Ge of a channel, its barriers counted from H₂ in the gas were on average 0.33 eV too low (21%), and its energies to free an H atom 0.48 eV too high (18%). Some of the measured barriers count from H₂ dissolved in the oxide, which could move that first error by 0.1 eV (6%) either way. Those are all in Si, SiGe, SiC or SiO₂, and no other material's, passivant's or step's energy was checked. r²SCAN's anharmonic X–H stretches were on average 2.6% from 12 measured ones, some of them on free surfaces. That failed our check, as it did no better between like cases than predicting no change. Against 10 measured levels of dangling bonds at Si and SiC under SiO₂, HSE06 was 0.58 eV off on average (28% of the gap). That failed our check, as it did no better between like cases than predicting no change. On Si its +1/0 levels were on average 0.31 eV too low (28%), and its 0/−1 levels 0.13 eV too high (12%). On SiC those of a C adatom over a second-layer C, which may not be the measured centre, were 2.01 eV too high (62%). On the hollow site, which was tried afterwards, its +1/0 level was 0.43 eV too low (13%), and its 0/−1 level 0.92 eV too high (28%). Against 46 measured levels of main-group defects in bulk crystals, placed in the middle of such stacks' channels, HSE06 gave a value for 43, and was 0.13 eV off on average (7% of the gap). That missed our marks, but beat predicting no change between like cases. Against 24 measured levels of transition metals placed likewise, HSE06 was 0.18 eV off on average (13% of the gap). That passed our check. Against 9 measured levels in insulators, which are less surely assigned, HSE06 gave a value for 7, and was 0.54 eV off on average (8% of the insulator's calculated gap), mostly too low. That missed our marks, but beat predicting no change between like cases. Against 36 measured valence offsets at insulators, HSE06 was 0.73 eV off on average (36% of their size), mostly too low. That missed our marks, but beat predicting no change between like cases. HSE06's isotropic hyperfine couplings were a median of 22% from 9 measured ones. That missed our marks, but beat predicting no change between like cases. For Si₃N₄ on the polar faces of GaN, the HSE06 barrier for holes from amorphous Si₃N₄ into GaN, at its (0001) face, is 0.10 eV (23%) over the median of 4 laboratories' measurements, which span 1.6 eV. For Si₃N₄ on the polar faces of GaN, the HSE06 barrier for holes from GaN into amorphous Si₃N₄, at its (000-1) face, is 0.51 eV (11% of the latter layer's calculated gap) under the median of 2 laboratories' measurements. At the nitride's K centre (a dangling bond on Si with three N behind it), HSE06 had the neutral's spin on that Si, as measured, at 6 of 6 sites, and the measured negative U at 2 of 6 sites (with no value at 1). The mean of its two levels was 1.22 eV too low (27% of the gap). This is no independent check. "}, {"for": ["25%: a vacancy of N, with Al₀.₂₅Ga₀.₇₅N"], "about": "Plane-wave PAW DFT, with waves that fade out about a cutoff of 510 eV and end at 561, the one k-point (¼, ¼, ¼) and 0.01 eV of Gaussian smearing. The meta-GGA r²SCAN and the screened hybrid HSE06 each relaxed all the atoms, at a fixed lattice. The learned potential PET-MAD proposed the forms. Each defect is in its lowest held charge, and a group such as OH is whole unless a note says otherwise. A layer's band edges are calculated apart, in the same functional on a k-mesh, and lined up by the potential at its inner atoms. They are the bulk material's, and lack a thin layer's confinement, though a monolayer's are those of the lone sheet. A crystal's have r²SCAN's shift from spin–orbit coupling, which nothing else has, and a glass's lie in the tails of its bands. Against 10 measured activation energies of H₂'s reaction with dangling bonds and of the H's loss, with zero-point terms, HSE06 was 0.35 eV off on average (16% of their size). That missed our marks, but beat predicting no change between like cases. The others' mean misses were: HISS 0.36 eV (17%), r²SCAN 0.39 eV (18%). At the Si and Ge of a channel, its barriers counted from H₂ in the gas were on average 0.33 eV too low (21%), and its energies to free an H atom 0.48 eV too high (18%). Some of the measured barriers count from H₂ dissolved in the oxide, which could move that first error by 0.1 eV (6%) either way. Those are all in Si, SiGe, SiC or SiO₂, and no other material's, passivant's or step's energy was checked. r²SCAN's anharmonic X–H stretches were on average 2.6% from 12 measured ones, some of them on free surfaces. That failed our check, as it did no better between like cases than predicting no change. Against 10 measured levels of dangling bonds at Si and SiC under SiO₂, HSE06 was 0.58 eV off on average (28% of the gap). That failed our check, as it did no better between like cases than predicting no change. On Si its +1/0 levels were on average 0.31 eV too low (28%), and its 0/−1 levels 0.13 eV too high (12%). On SiC those of a C adatom over a second-layer C, which may not be the measured centre, were 2.01 eV too high (62%). On the hollow site, which was tried afterwards, its +1/0 level was 0.43 eV too low (13%), and its 0/−1 level 0.92 eV too high (28%). Against 46 measured levels of main-group defects in bulk crystals, placed in the middle of such stacks' channels, HSE06 gave a value for 43, and was 0.13 eV off on average (7% of the gap). That missed our marks, but beat predicting no change between like cases. Against 24 measured levels of transition metals placed likewise, HSE06 was 0.18 eV off on average (13% of the gap). That passed our check. Against 9 measured levels in insulators, which are less surely assigned, HSE06 gave a value for 7, and was 0.54 eV off on average (8% of the insulator's calculated gap), mostly too low. That missed our marks, but beat predicting no change between like cases. Against 36 measured valence offsets at insulators, HSE06 was 0.73 eV off on average (36% of their size), mostly too low. That missed our marks, but beat predicting no change between like cases. HSE06's isotropic hyperfine couplings were a median of 22% from 9 measured ones. That missed our marks, but beat predicting no change between like cases. For Si₃N₄ on the polar faces of Al₀.₂₅Ga₀.₇₅N, the HSE06 barrier for holes from Al₀.₂₅Ga₀.₇₅N into amorphous Si₃N₄, at its (0001) face, is 0.83 eV (19% of the latter layer's calculated gap) under one laboratory's measurement. For Si₃N₄ on the polar faces of Al₀.₂₅Ga₀.₇₅N, the HSE06 barrier for electrons from Al₀.₂₅Ga₀.₇₅N into amorphous Si₃N₄, at its (0001) face, is 0.70 eV (94%) over one laboratory's measurement. At the nitride's K centre (a dangling bond on Si with three N behind it), HSE06 had the neutral's spin on that Si, as measured, at 6 of 6 sites, and the measured negative U at 2 of 6 sites (with no value at 1). The mean of its two levels was 1.22 eV too low (27% of the gap). This is no independent check. "}], "members": [{"member": "0%: a vacancy of N, with GaN", "note": "In HSE06's charge +2 the group has come apart, as H294 has left it. In HSE06's charge +1 the group has come apart, as H294 has left it. In HSE06's charge 0 the group has come apart, as H294 has left it. With the passivant: In charge 0 the atoms ended in different forms in HSE06 and r²SCAN, so part of their difference is one of structure."}, {"member": "25%: a vacancy of N, with Al₀.₂₅Ga₀.₇₅N", "note": "In HSE06's charge +2 the group has come apart, as H294 has left it. In HSE06's charge +1 the group has come apart, as H294 has left it. In HSE06's charge 0 the group has come apart, as H294 has left it. With the passivant: In HSE06's charge 0 one of the stack's own H atoms has left its bond (N155–H156), which makes another defect. Its energy and levels include that reaction.", "HSE06": 2.53, "HISS": 2.99, "TASK": 1.94, "r²SCAN": 1.86}]}, {"quantity": "the level +1/0 with the passivant, in eV over the valence edge of the material that each member names", "methods_and_checks": [{"for": ["0%: a vacancy of N, with GaN"], "about": "Plane-wave PAW DFT, with waves that fade out about a cutoff of 510 eV and end at 561, the one k-point (¼, ¼, ¼) and 0.01 eV of Gaussian smearing. The meta-GGA r²SCAN and the screened hybrid HSE06 each relaxed all the atoms, at a fixed lattice. The learned potential PET-MAD proposed the forms. Each defect is in its lowest held charge, and a group such as OH is whole unless a note says otherwise. A layer's band edges are calculated apart, in the same functional on a k-mesh, and lined up by the potential at its inner atoms. They are the bulk material's, and lack a thin layer's confinement, though a monolayer's are those of the lone sheet. A crystal's have r²SCAN's shift from spin–orbit coupling, which nothing else has, and a glass's lie in the tails of its bands. Against 10 measured activation energies of H₂'s reaction with dangling bonds and of the H's loss, with zero-point terms, HSE06 was 0.35 eV off on average (16% of their size). That missed our marks, but beat predicting no change between like cases. The others' mean misses were: HISS 0.36 eV (17%), r²SCAN 0.39 eV (18%). At the Si and Ge of a channel, its barriers counted from H₂ in the gas were on average 0.33 eV too low (21%), and its energies to free an H atom 0.48 eV too high (18%). Some of the measured barriers count from H₂ dissolved in the oxide, which could move that first error by 0.1 eV (6%) either way. Those are all in Si, SiGe, SiC or SiO₂, and no other material's, passivant's or step's energy was checked. r²SCAN's anharmonic X–H stretches were on average 2.6% from 12 measured ones, some of them on free surfaces. That failed our check, as it did no better between like cases than predicting no change. Against 10 measured levels of dangling bonds at Si and SiC under SiO₂, HSE06 was 0.58 eV off on average (28% of the gap). That failed our check, as it did no better between like cases than predicting no change. On Si its +1/0 levels were on average 0.31 eV too low (28%), and its 0/−1 levels 0.13 eV too high (12%). On SiC those of a C adatom over a second-layer C, which may not be the measured centre, were 2.01 eV too high (62%). On the hollow site, which was tried afterwards, its +1/0 level was 0.43 eV too low (13%), and its 0/−1 level 0.92 eV too high (28%). Against 46 measured levels of main-group defects in bulk crystals, placed in the middle of such stacks' channels, HSE06 gave a value for 43, and was 0.13 eV off on average (7% of the gap). That missed our marks, but beat predicting no change between like cases. Against 24 measured levels of transition metals placed likewise, HSE06 was 0.18 eV off on average (13% of the gap). That passed our check. Against 9 measured levels in insulators, which are less surely assigned, HSE06 gave a value for 7, and was 0.54 eV off on average (8% of the insulator's calculated gap), mostly too low. That missed our marks, but beat predicting no change between like cases. Against 36 measured valence offsets at insulators, HSE06 was 0.73 eV off on average (36% of their size), mostly too low. That missed our marks, but beat predicting no change between like cases. HSE06's isotropic hyperfine couplings were a median of 22% from 9 measured ones. That missed our marks, but beat predicting no change between like cases. For Si₃N₄ on the polar faces of GaN, the HSE06 barrier for holes from amorphous Si₃N₄ into GaN, at its (0001) face, is 0.10 eV (23%) over the median of 4 laboratories' measurements, which span 1.6 eV. For Si₃N₄ on the polar faces of GaN, the HSE06 barrier for holes from GaN into amorphous Si₃N₄, at its (000-1) face, is 0.51 eV (11% of the latter layer's calculated gap) under the median of 2 laboratories' measurements. At the nitride's K centre (a dangling bond on Si with three N behind it), HSE06 had the neutral's spin on that Si, as measured, at 6 of 6 sites, and the measured negative U at 2 of 6 sites (with no value at 1). The mean of its two levels was 1.22 eV too low (27% of the gap). This is no independent check. "}, {"for": ["25%: a vacancy of N, with Al₀.₂₅Ga₀.₇₅N"], "about": "Plane-wave PAW DFT, with waves that fade out about a cutoff of 510 eV and end at 561, the one k-point (¼, ¼, ¼) and 0.01 eV of Gaussian smearing. The meta-GGA r²SCAN and the screened hybrid HSE06 each relaxed all the atoms, at a fixed lattice. The learned potential PET-MAD proposed the forms. Each defect is in its lowest held charge, and a group such as OH is whole unless a note says otherwise. A layer's band edges are calculated apart, in the same functional on a k-mesh, and lined up by the potential at its inner atoms. They are the bulk material's, and lack a thin layer's confinement, though a monolayer's are those of the lone sheet. A crystal's have r²SCAN's shift from spin–orbit coupling, which nothing else has, and a glass's lie in the tails of its bands. Against 10 measured activation energies of H₂'s reaction with dangling bonds and of the H's loss, with zero-point terms, HSE06 was 0.35 eV off on average (16% of their size). That missed our marks, but beat predicting no change between like cases. The others' mean misses were: HISS 0.36 eV (17%), r²SCAN 0.39 eV (18%). At the Si and Ge of a channel, its barriers counted from H₂ in the gas were on average 0.33 eV too low (21%), and its energies to free an H atom 0.48 eV too high (18%). Some of the measured barriers count from H₂ dissolved in the oxide, which could move that first error by 0.1 eV (6%) either way. Those are all in Si, SiGe, SiC or SiO₂, and no other material's, passivant's or step's energy was checked. r²SCAN's anharmonic X–H stretches were on average 2.6% from 12 measured ones, some of them on free surfaces. That failed our check, as it did no better between like cases than predicting no change. Against 10 measured levels of dangling bonds at Si and SiC under SiO₂, HSE06 was 0.58 eV off on average (28% of the gap). That failed our check, as it did no better between like cases than predicting no change. On Si its +1/0 levels were on average 0.31 eV too low (28%), and its 0/−1 levels 0.13 eV too high (12%). On SiC those of a C adatom over a second-layer C, which may not be the measured centre, were 2.01 eV too high (62%). On the hollow site, which was tried afterwards, its +1/0 level was 0.43 eV too low (13%), and its 0/−1 level 0.92 eV too high (28%). Against 46 measured levels of main-group defects in bulk crystals, placed in the middle of such stacks' channels, HSE06 gave a value for 43, and was 0.13 eV off on average (7% of the gap). That missed our marks, but beat predicting no change between like cases. Against 24 measured levels of transition metals placed likewise, HSE06 was 0.18 eV off on average (13% of the gap). That passed our check. Against 9 measured levels in insulators, which are less surely assigned, HSE06 gave a value for 7, and was 0.54 eV off on average (8% of the insulator's calculated gap), mostly too low. That missed our marks, but beat predicting no change between like cases. Against 36 measured valence offsets at insulators, HSE06 was 0.73 eV off on average (36% of their size), mostly too low. That missed our marks, but beat predicting no change between like cases. HSE06's isotropic hyperfine couplings were a median of 22% from 9 measured ones. That missed our marks, but beat predicting no change between like cases. For Si₃N₄ on the polar faces of Al₀.₂₅Ga₀.₇₅N, the HSE06 barrier for holes from Al₀.₂₅Ga₀.₇₅N into amorphous Si₃N₄, at its (0001) face, is 0.83 eV (19% of the latter layer's calculated gap) under one laboratory's measurement. For Si₃N₄ on the polar faces of Al₀.₂₅Ga₀.₇₅N, the HSE06 barrier for electrons from Al₀.₂₅Ga₀.₇₅N into amorphous Si₃N₄, at its (0001) face, is 0.70 eV (94%) over one laboratory's measurement. At the nitride's K centre (a dangling bond on Si with three N behind it), HSE06 had the neutral's spin on that Si, as measured, at 6 of 6 sites, and the measured negative U at 2 of 6 sites (with no value at 1). The mean of its two levels was 1.22 eV too low (27% of the gap). This is no independent check. "}], "members": [{"member": "0%: a vacancy of N, with GaN", "note": "In HSE06 these two charges are never the lowest together. In HSE06's charge +2 the group has come apart, as H294 has left it. In HSE06's charge +1 the group has come apart, as H294 has left it. In HSE06's charge 0 the group has come apart, as H294 has left it. With the passivant: In charge 0 the atoms ended in different forms in HSE06 and r²SCAN, so part of their difference is one of structure.", "HSE06": 1.97, "HISS": 2.41, "TASK": 1.54, "r²SCAN": 1.41}, {"member": "25%: a vacancy of N, with Al₀.₂₅Ga₀.₇₅N", "note": "In HSE06 these two charges are never the lowest together. In HSE06's charge +2 the group has come apart, as H294 has left it. In HSE06's charge +1 the group has come apart, as H294 has left it. In HSE06's charge 0 the group has come apart, as H294 has left it. With the passivant: In HSE06's charge 0 one of the stack's own H atoms has left its bond (N155–H156), which makes another defect. Its energy and levels include that reaction.", "HSE06": 2.0, "HISS": 2.47, "TASK": 1.25, "r²SCAN": 1.3}], "agreement": {"margin": 0.05, "HISS against HSE06": {"on_each_member's_sign": {"agree": 2, "disagree": 0}, "on_each_pair's_order": {"agree": 0, "disagree": 0, "too_close_to_tell": 1}, "mean_difference": 0.455, "mean_absolute_difference_as_percent_of_the_mean_size": 22.9, "mean_absolute_difference_in_changes_between_members_as_percent_of_their_mean_size": null}, "TASK against HSE06": {"on_each_member's_sign": {"agree": 2, "disagree": 0}, "on_each_pair's_order": {"agree": 0, "disagree": 0, "too_close_to_tell": 1}, "mean_difference": -0.59, "mean_absolute_difference_as_percent_of_the_mean_size": 29.7, "mean_absolute_difference_in_changes_between_members_as_percent_of_their_mean_size": null}, "r²SCAN against HSE06": {"on_each_member's_sign": {"agree": 2, "disagree": 0}, "on_each_pair's_order": {"agree": 0, "disagree": 0, "too_close_to_tell": 1}, "mean_difference": -0.63, "mean_absolute_difference_as_percent_of_the_mean_size": 31.7, "mean_absolute_difference_in_changes_between_members_as_percent_of_their_mean_size": null}}}]}